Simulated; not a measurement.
{"material": "amorphous SiO₂/largely crystalline HfO₂ with an oxide layer of Mg, at 3.6×10¹⁴ cations/cm²", "family": "thinner and thicker dipole layers between amorphous silica and largely crystalline hafnia", "design": {"dopant": "Mg", "codopant": null, "share": 50, "cations": 4}, "added_cations_1e14_per_cm2": {"Mg": 3.63}, "method": "Learned potentials made this structure. NEP89 quenched the two films, and PET-MAD relaxed them, and then, with every mass set to 25 u, melted the middle of the stack at 5000 K, held it at 3200 K for 4.5 ps, cooled it to 1400 K in 9 ps and then to 100 K, and relaxed it. r²SCAN at 500 eV (PAW, Γ point, dipole correction) then relaxed it for up to 12 steps, towards 0.12 eV/Å. Atoms tagged 0 stayed where the potentials put them, and those tagged 2 moved as one body. The undoped stacks' and crystalline oxides' values were calculated beforehand in the DFT code, with the same PAW files. A threshold shift is the vacuum step of a blank, which is the same stack with a layer of HfO₂, less this stack's. The blank's layer has as many cations as this one. What HSE06 adds to the blank is taken from a blank with eight. No cell was tested for whether bonds still join the silica to the hafnia.", "check_against_measurements": "At this dose the method failed its check. With La, Al and Y, mean shifts from the blank were 0.165 V off, where predicting no shift gives 0.166, though the three came out in the measured order. From the stack with no layer, which wasn't the check's zero, they were 0.05 V off. The measured values were interpolated or scaled from other doses, and the other elements and quantities are unchecked at this one. Measured with Mg alone, in other stacks: −0.2 V (Ritzenthaler et al., ICICDT 2015) and −0.5 V (Sato et al., VLSI Symposium 2008), both at unknown doses.", "limits": "There is no silicon channel, gate metal or fixed charge, and the layer was put at the interface by hand. The potentials have no explicit long-range electrostatics. PET-MAD's energies favour large dipoles more than r²SCAN's do, so it probably exaggerates differences between layers. The slab's free faces can set its gap. The melt's height is fixed by an assumed volume for each oxide, which the added thickness mostly repeats.", "note": "This is one small glass. Its step scatters from glass to glass by 0.6 to 1.2 V, depending on the layer, so only the mean of many is a prediction. A state's shares are as the DFT code divides it among the atoms, and another division would give other shares.", "zero_of_the_shifts": "The blank only adds HfO₂ to HfO₂, which should shift nothing, yet its vacuum step lies 0.21 ± 0.05 V from that of the stack with no layer, for an unknown cause. So the zero of these shifts is unsure by about that much, and those from the blank were mostly more negative than the measured ones.", "threshold_shift_of_all_cells_V": {"mean": -0.235, "standard_error": 0.078, "cells": 127, "mean_from_the_stack_with_no_layer": -0.021}, "r2SCAN": {"vacuum_step_hafnia_less_silica_eV": -1.157, "slab_gap_eV": 4.565, "highest_filled_state_shares": {"O": 0.95, "Si": 0.0, "Hf": 0.04, "Mg": 0.0}, "lowest_empty_state_shares": {"O": 0.4, "Si": 0.0, "Hf": 0.6, "Mg": 0.0}, "threshold_shift_V": -0.219, "largest_force_left_eV_per_angstrom": 0.06, "dopants": {"Mg": {"effective_coordination_number": 4.45, "oxygen_bond_angstrom": 2.036, "share_of_its_oxygens_on_Si": 0.27, "share_of_its_oxygens_on_Hf": 0.8}}, "Si_O_Si_bridges": 44, "oxygens_on_one_Si": 8, "O_O_bonds": 0}, "structure_from_the_learned_potentials": {"cell_angstrom": [10.5, 10.5, 27.0], "elements": "O O O O Si O O Si O O O Si O O Si O O Si O O O O O O O O O O Si O Si O Si O O Si O Si O O O O Si O Si O O Si O O Si Si Si O O Si O O O O O Si Si O Si Si O Si Si Si O O O O O O O O O O Hf Hf Hf Hf Hf O Hf O O Hf Hf O O O O O O O O Hf O O O Hf Hf O Hf O O Hf Hf O Hf O O Hf O O O O O O Hf O O Hf Hf Hf O O Hf Hf Hf O Hf O O O O O O O O O O Mg Mg Mg O O O Mg", "tags": "01000010101100001000110010110110011101110110101010101000111111100011011021212121222121112212122222112212122111122221211112211211211122221111122111111111", "positions_angstrom": [[1.927, 1.31, 7.492], [6.656, 7.92, 11.422], [3.949, 4.829, 5.721], [0.362, 1.265, 5.371], [1.901, 1.433, 5.859], [4.692, 8.739, 5.237], [4.956, 6.084, 13.137], [2.369, 4.428, 5.851], [9.943, 1.362, 13.041], [0.579, 6.617, 7.295], [9.757, 3.566, 14.288], [3.563, 5.51, 12.427], [9.398, 4.539, 7.072], [5.057, 4.369, 7.922], [8.849, 8.543, 5.916], [2.846, 0.21, 5.345], [0.514, 9.652, 11.963], [0.757, 1.27, 8.608], [10.086, 7.746, 5.195], [2.122, 8.178, 5.716], [8.392, 9.861, 12.098], [7.605, 5.689, 12.24], [7.41, 8.107, 5.284], [7.438, 3.297, 8.297], [5.71, 2.633, 10.057], [5.612, 6.641, 6.53], [4.706, 8.067, 9.506], [2.132, 8.304, 10.253], [5.364, 5.053, 6.491], [10.024, 3.705, 11.656], [2.995, 2.72, 11.987], [6.166, 9.104, 7.355], [8.04, 3.655, 6.82], [2.077, 3.692, 11.03], [0.244, 5.048, 9.44], [8.716, 8.227, 9.077], [9.86, 1.13, 7.804], [9.764, 10.218, 12.848], [3.76, 1.509, 11.189], [0.444, 2.534, 9.494], [2.357, 2.89, 5.297], [7.7, 9.398, 9.602], [7.194, 6.427, 10.878], [6.804, 4.389, 6.01], [0.571, 3.799, 10.449], [1.598, 4.3, 7.306], [4.0, 8.668, 12.01], [5.981, 8.136, 6.047], [6.1, 0.19, 11.35], [1.528, 5.65, 5.096], [5.138, 1.129, 10.416], [9.491, 1.085, 6.217], [6.124, 3.883, 9.092], [8.904, 10.156, 5.765], [3.611, 9.394, 7.543], [0.962, 7.053, 5.777], [4.168, 3.932, 12.24], [10.12, 8.434, 9.802], [8.149, 6.793, 9.621], [1.114, 0.072, 9.589], [6.297, 5.121, 10.209], [7.167, 9.478, 11.148], [3.596, 7.833, 10.696], [8.875, 8.168, 7.491], [4.966, 9.235, 8.434], [0.256, 5.11, 7.81], [3.549, 6.231, 10.962], [9.295, 2.921, 12.883], [3.306, 9.262, 5.943], [0.851, 9.242, 10.431], [5.011, 0.228, 9.096], [8.444, 2.309, 5.997], [2.649, 6.531, 21.842], [2.562, 0.127, 18.264], [2.645, 1.282, 21.845], [4.485, 10.342, 16.355], [6.147, 8.971, 21.9], [0.955, 3.053, 16.16], [4.394, 1.321, 19.89], [2.306, 5.798, 13.319], [9.648, 5.16, 20.37], [4.397, 2.574, 21.475], [0.898, 7.823, 21.472], [6.31, 4.213, 12.664], [7.896, 7.824, 21.472], [2.932, 2.555, 17.558], [1.068, 6.731, 17.768], [7.925, 0.332, 16.164], [7.896, 1.324, 19.89], [0.897, 2.573, 21.473], [9.707, 4.125, 16.337], [2.648, 8.972, 21.904], [8.295, 8.394, 16.924], [0.899, 4.045, 20.084], [0.893, 1.322, 19.888], [2.647, 3.723, 21.902], [9.646, 6.528, 21.842], [7.894, 6.573, 19.888], [4.348, 5.127, 16.322], [1.045, 1.631, 17.715], [6.145, 6.53, 21.842], [9.647, 3.719, 21.896], [9.702, 0.2, 18.152], [2.649, 10.41, 20.375], [9.754, 9.692, 16.274], [6.147, 1.281, 21.845], [6.147, 5.16, 20.371], [7.999, 3.031, 16.294], [0.608, 8.227, 16.497], [7.773, 6.677, 17.734], [4.375, 1.22, 17.804], [7.897, 9.297, 20.084], [6.147, 10.41, 20.375], [9.648, 8.968, 21.896], [6.148, 3.722, 21.899], [7.954, 1.609, 17.733], [4.395, 6.571, 19.885], [6.138, 8.869, 14.566], [2.846, 7.79, 17.674], [0.991, 5.609, 16.094], [6.19, 5.347, 18.253], [4.397, 4.044, 20.085], [4.397, 7.822, 21.472], [3.07, 8.194, 14.884], [5.918, 2.552, 17.534], [7.897, 2.574, 21.473], [6.374, 9.484, 16.434], [4.629, 8.009, 13.746], [4.397, 9.295, 20.086], [2.558, 5.328, 18.286], [6.254, 4.171, 16.352], [4.332, 6.491, 17.79], [9.649, 10.41, 20.373], [0.901, 9.296, 20.086], [2.647, 5.159, 20.372], [7.896, 4.046, 20.083], [6.275, 0.12, 18.274], [7.731, 2.85, 12.524], [9.752, 2.773, 17.961], [5.88, 7.735, 17.361], [5.968, 3.793, 14.469], [9.647, 1.278, 21.845], [0.896, 6.571, 19.888], [9.656, 5.684, 18.107], [0.951, 0.454, 16.036], [2.545, 4.214, 16.564], [2.599, 9.394, 16.503], [0.912, 1.937, 14.539], [7.87, 5.506, 16.153], [2.311, 2.255, 13.309], [9.792, 9.533, 14.28], [1.612, 6.898, 14.729]]}, "structure_after_r2SCAN": {"cell_angstrom": [10.5, 10.5, 27.0], "elements": "O O O O Si O O Si O O O Si O O Si O O Si O O O O O O O O O O Si O Si O Si O O Si O Si O O O O Si O Si O O Si O O Si Si Si O O Si O O O O O Si Si O Si Si O Si Si Si O O O O O O O O O O Hf Hf Hf Hf Hf O Hf O O Hf Hf O O O O O O O O Hf O O O Hf Hf O Hf O O Hf Hf O Hf O O Hf O O O O O O Hf O O Hf Hf Hf O O Hf Hf Hf O Hf O O O O O O O O O O Mg Mg Mg O O O Mg", "tags": "01000010101100001000110010110110011101110110101010101000111111100011011021212121222121112212122222112212122111122221211112211211211122221111122111111111", "positions_angstrom": [[1.927, 1.31, 7.492], [6.766, 7.893, 11.433], [3.949, 4.829, 5.721], [0.362, 1.265, 5.371], [1.901, 1.433, 5.859], [4.692, 8.739, 5.237], [5.158, 6.032, 13.087], [2.369, 4.428, 5.851], [10.144, 1.269, 12.973], [0.579, 6.617, 7.295], [10.059, 3.394, 14.32], [3.748, 5.471, 12.411], [9.398, 4.539, 7.072], [5.057, 4.369, 7.922], [8.849, 8.543, 5.916], [2.846, 0.21, 5.345], [0.629, 9.542, 11.897], [0.757, 1.27, 8.608], [10.086, 7.746, 5.195], [2.122, 8.178, 5.716], [8.512, 9.787, 12.169], [7.764, 5.629, 12.179], [7.41, 8.107, 5.284], [7.438, 3.297, 8.297], [5.781, 2.619, 10.068], [5.612, 6.641, 6.53], [4.799, 8.035, 9.479], [2.269, 8.286, 10.199], [5.364, 5.053, 6.491], [10.242, 3.708, 11.718], [3.137, 2.703, 11.957], [6.166, 9.104, 7.355], [8.04, 3.655, 6.82], [2.241, 3.636, 10.94], [0.308, 5.026, 9.442], [8.81, 8.193, 9.078], [9.86, 1.13, 7.804], [9.938, 10.132, 12.832], [3.88, 1.451, 11.211], [0.466, 2.514, 9.52], [2.357, 2.89, 5.297], [7.857, 9.392, 9.639], [7.282, 6.397, 10.86], [6.804, 4.389, 6.01], [0.701, 3.787, 10.444], [1.598, 4.3, 7.306], [4.142, 8.623, 11.994], [5.981, 8.136, 6.047], [6.249, 0.178, 11.337], [1.528, 5.65, 5.096], [5.246, 1.097, 10.427], [9.491, 1.085, 6.217], [6.135, 3.884, 9.092], [8.904, 10.156, 5.765], [3.611, 9.394, 7.543], [0.962, 7.053, 5.777], [4.329, 3.888, 12.22], [10.259, 8.32, 9.725], [8.219, 6.765, 9.598], [1.125, 0.035, 9.543], [6.353, 5.118, 10.194], [7.309, 9.451, 11.173], [3.711, 7.795, 10.687], [8.875, 8.168, 7.491], [4.966, 9.235, 8.434], [0.256, 5.11, 7.81], [3.68, 6.194, 10.948], [9.53, 2.84, 12.899], [3.306, 9.262, 5.943], [0.955, 9.177, 10.361], [5.056, 0.21, 9.11], [8.444, 2.309, 5.997], [3.066, 6.385, 21.822], [2.96, -0.016, 18.235], [3.062, 1.136, 21.825], [4.891, 10.215, 16.33], [6.564, 8.825, 21.881], [1.323, 2.946, 16.178], [4.811, 1.176, 19.871], [2.491, 5.731, 13.304], [10.065, 5.014, 20.351], [4.814, 2.429, 21.455], [1.315, 7.678, 21.453], [6.51, 4.133, 12.619], [8.313, 7.678, 21.453], [3.331, 2.412, 17.517], [1.486, 6.601, 17.756], [8.312, 0.207, 16.144], [8.313, 1.178, 19.87], [1.314, 2.428, 21.454], [10.088, 4.007, 16.39], [3.065, 8.826, 21.885], [8.691, 8.26, 16.897], [1.316, 3.899, 20.065], [1.31, 1.177, 19.869], [3.065, 3.577, 21.883], [10.063, 6.382, 21.823], [8.311, 6.428, 19.868], [4.746, 5.001, 16.313], [1.436, 1.496, 17.702], [6.562, 6.385, 21.823], [10.064, 3.574, 21.876], [10.107, 0.047, 18.134], [3.067, 10.264, 20.356], [10.141, 9.564, 16.255], [6.564, 1.136, 21.825], [6.564, 5.014, 20.352], [8.379, 2.908, 16.315], [1.008, 8.098, 16.46], [8.172, 6.554, 17.722], [4.772, 1.08, 17.785], [8.314, 9.151, 20.065], [6.564, 10.265, 20.355], [10.065, 8.822, 21.876], [6.565, 3.576, 21.88], [8.332, 1.461, 17.722], [4.812, 6.426, 19.866], [6.472, 8.74, 14.53], [3.256, 7.655, 17.643], [1.39, 5.488, 16.099], [6.6, 5.206, 18.229], [4.814, 3.899, 20.066], [4.814, 7.676, 21.453], [3.425, 8.093, 14.868], [6.299, 2.414, 17.506], [8.315, 2.429, 21.454], [6.768, 9.342, 16.394], [4.93, 7.964, 13.679], [4.814, 9.149, 20.066], [2.966, 5.196, 18.267], [6.654, 4.049, 16.348], [4.74, 6.357, 17.77], [10.066, 10.264, 20.353], [1.318, 9.15, 20.066], [3.065, 5.014, 20.353], [8.314, 3.901, 20.064], [6.679, -0.026, 18.248], [7.966, 2.803, 12.516], [10.14, 2.631, 17.971], [6.29, 7.599, 17.34], [6.3, 3.774, 14.445], [10.064, 1.132, 21.826], [1.313, 6.425, 19.868], [10.063, 5.541, 18.094], [1.295, 0.355, 16.005], [2.941, 4.085, 16.534], [3.004, 9.274, 16.491], [1.128, 1.871, 14.538], [8.264, 5.388, 16.145], [2.475, 2.252, 13.29], [10.084, 9.454, 14.261], [1.904, 6.851, 14.751]]}, "run_times": ["melt and quench of 2 cells with the learned potential PET-MAD, 64 runs (152 atoms): 2,771 to 5,399 s each on 4 vCPUs (AMD EPYC, Intel Xeon).", "r²SCAN relaxation, 128 runs (152 atoms): 72 to 537 s each on 16 vCPUs (AMD EPYC, Intel Xeon).", "HSE06 single point, 4 runs (152 atoms): 340 to 747 s each on 16 vCPUs (AMD EPYC, Intel Xeon)."]}